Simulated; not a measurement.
{"formula": "BaAgP3O9", "space_group": "P2_12_12_1", "property": "large polarons", "method": {"name": "r²SCAN, by Fröhlich's model and Feynman's solution of it, from the band masses, the Born charges and the vibrations at Γ", "program": "dft", "known_error": "In our tests on six simple semiconductors and halides, the electrons' coupling lay within 20% of the value that follows from measurements in five (listed by Devreese, arXiv:cond-mat/0004497) and was half of it in CuCl (whose measured phonon we took from memory), and holes, edges of d or f bands and compounds of Pb, Bi or Po weren't tested."}, "notes": ["Masses are in electron masses, at the polar phonons' energy from each band edge, and α is the Fröhlich coupling. The model leaves out short-range forces, which can trap a carrier whatever its α.", "Here k is in the reciprocal vectors of the cell that is given.", "The remaining notes are on the crystal's structure and ground state.", "r²SCAN puts Cu's and Ag's filled d levels too high, so such a compound's gap is typically 0.8 to 1.5 eV too narrow, and can close."], "structure": {"cell": {"a": 5.91, "b": 11.113, "c": 12.358}, "sites": [["Ag", "4a", 0.1029, 0.0166, 0.3665], ["Ba", "4a", 0.0958, 0.3904, 0.4187], ["P", "4a", 0.0896, 0.2956, 0.6854], ["P", "4a", 0.1055, 0.6537, 0.6432], ["P", "4a", 0.1113, 0.9138, 0.6317], ["O", "4a", -0.0075, 0.0627, 0.9308], ["O", "4a", 0.0139, 1.001, 0.5526], ["O", "4a", 0.0837, 0.1797, 0.763], ["O", "4a", 0.0766, 0.4021, 0.7732], ["O", "4a", 0.1062, 0.7815, 0.5806], ["O", "4a", 0.1154, 0.7979, 0.886], ["O", "4a", 0.1633, 0.0587, 0.1796], ["O", "4a", 0.1733, 0.3673, 0.1978], ["O", "4a", 0.1886, 0.6994, 0.1287]], "relaxed_in": "r²SCAN", "starting_structure": "a measured one from the Crystallography Open Database"}, "values": {"electron_frohlich_coupling": 3.4, "electron_polaron_binding_meV": 147, "electron_polaron_mass_m_e": 1.1, "hole_frohlich_coupling": null, "hole_polaron_binding_meV": null, "hole_polaron_mass_m_e": null, "mean_longitudinal_polar_phonon_meV": 41}, "ground_state": {"method": "r²SCAN", "program": "dft", "energy_above_hull_meV_per_atom": 0, "magnetic_order": "none"}, "notes_on_the_results": {"notes": ["ε∞ is 2.67 and ε₀ is 6.83, and 1/ε∞ − 1/ε₀, as a mean over directions, is 0.228. The longitudinal polar modes that screen most lie between 15 and 154 meV. One mean stands for them only roughly.", "Electrons, at Γ: the conductivity mass is 0.55, and α uses ⟨√m⟩² = 0.55. Summed over the polar modes, α is 3.40, and with a mean phonon of 41 meV the length √(ħ/2mω) is 13.0 Å. The polaron is bound by 147 meV, and its mass is 1.1.", "Holes, at a point near k = (0.32, 0, 0): their bands are flat in some direction, so they have no mass, and the model doesn't apply."]}, "run_times": {"this_property": ["r²SCAN DFPT Γ-point phonons, permittivity and Born charges with their ground state (56 atoms, 12 k-points, further k-points of its own for the field's response): 6.8 min on 16 vCPUs (AMD EPYC).", "r²SCAN single point with band energies, 2 runs (56 atoms, 12 k-points): 70 s (bands at 56 k-points) and 1.7 min (bands at 98 k-points) on 16 vCPUs (AMD EPYC).", "Together these used 2.6 vCPU-hours."]}}